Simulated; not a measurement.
{"formula": "SrCaSn4", "space_group": "F-43m", "property": "orbital make-up of the electronic states", "method": {"name": "r²SCAN, with Löwdin's projections of the states", "program": "our DFT code", "known_error": "In our tests on 61 crystals, our DFT code and VASP agreed within 0.05 eV on a centre and 1 point on a share nine times in ten, but another choice of orbitals often changes a share by 10 to 60% of itself, and typically moves a centre by 0.1 eV, or by 0.3 for an early metal's d and 0.7 for a metal's p."}, "notes": ["Our DFT code projects the states on free atoms' orbitals, made orthogonal by Löwdin's method, and our own script averages over energy, so counts and shares are approximate.", "A shell's centre is the mean energy of the middle 80% of its filled states, over all its element's atoms, and its marks are the means around their 10% and 90% points. Its count includes its share of the bonds, so a formally empty shell has one too.", "Energies are from the Fermi level, and states are counted down to −17 eV. A shell may have gaps between its marks, so its centre is a mean and needn't be a level. Weight in a distant band can pull a mark far out, and the centre too.", "Densities of states are of both spins, and are converged to about 5%, except beside narrow peaks and in dips. Those at the Fermi level are averaged over about 0.1 eV, so beside a steep edge they take in its tail.", "The rest of the states lies in shells that aren't named, such as most elements' outer s, or in no orbital, as between the atoms. Most metals' empty p shells aren't projected on, so their neighbours' counts and shares take in part of that weight.", "The empty d shells of Sr and Ca are projected on for the shares, and not for the counts.", "The d shells of Sr and Ca are wide enough to take in part of the neighbours' states, so their weight at the Fermi level can be too high.", "These states are calculated without spin–orbit coupling, which would split Sn 5p."], "caution": "Some of these results are doubtful; see the notes after them.", "values": {"filled_shells": {"Sn 5s": {"electrons_per_atom": 1.6, "centre_eV": -6.93, "lower_mark_eV": -10.2, "upper_mark_eV": -1.7}, "Sn 5p": {"electrons_per_atom": 2.9, "centre_eV": -3.02, "lower_mark_eV": -7.7, "upper_mark_eV": -0.7}}, "states_at_the_fermi_level_per_eV_per_atom": 0.26, "mean_states_per_eV_per_atom_in_ranges_from_the_fermi_level": {"−1.5 to 0 eV": 0.42, "−0.3 to 0 eV": 0.28, "0 to 0.3 eV": 0.19, "0 to 1.5 eV": 0.58}, "shares_at_the_fermi_level_percent": {"Sn 5p": 57, "Sn 5s": 19, "Sr 4d": 9, "Ca 3d": 8, "the rest": 8}, "states_at_the_fermi_level_per_eV_per_atom_of_its_element": {"Sr 4d": 0.14, "Ca 3d": 0.12, "Sn 5s": 0.075, "Sn 5p": 0.22}}, "structure": {"cell": {"a": 8.916}, "sites": [["Sr", "4a", 0, 0, 0], ["Ca", "4c", 0.25, 0.25, 0.25], ["Sn", "16e", 0.6262, 0.6262, 0.6262]], "relaxed_in": "r²SCAN", "starting_structure": "a calculated one from the Alexandria database"}, "ground_state": {"method": "r²SCAN", "program": "our DFT code", "energy_above_hull_meV_per_atom": 175, "magnetic_order": "none"}, "notes_on_the_results": {"notes": ["Averaged over about 0.1 eV, the curve that gives the ranges' means has 0.040 at its own Fermi level, so the figures at the Fermi level depend much on how the states are smeared and sampled.", "Within 1.5 eV of the Fermi level the density of states, per eV and atom and averaged over about 0.1 eV, is highest (0.97) at +1.45 eV. Within 1.5 eV of the Fermi level it is lowest (0.034) at +0.05 eV."]}, "run_times": {"this_property": ["Our DFT code, r²SCAN single point with density of states, 4 runs (6 atoms, 13×13×13 k-mesh for the density of states): from 28 s (7×7×7 k-mesh) to 42 s (11×11×11 k-mesh) on 4 vCPUs (AMD EPYC), summing to 2.4 min.", "Of these, the runs added for the analysis of the shells (methods run: r²SCAN) used 4.8 vCPU-minutes.", "Of these, the runs added for the analysis of the Fermi level (methods run: r²SCAN) used 4.7 vCPU-minutes.", "A calculation may also rest on runs that weren't added for it."]}}